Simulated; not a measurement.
{"formula": "AgI", "space_group": "F-43m", "property": "effective masses", "method": {"name": "r²SCAN+rVV10 without spin–orbit coupling or phonons, as the bare bands' conductivity masses, averaged over each edge's carriers at 300 K", "program": "The DFT code and BoltzTraP2 26.3.1", "known_error": "In our tests against HSE06 with spin–orbit coupling, r²SCAN's mean masses were 8% off for the electrons of 12 semiconductors and 13% off for the holes of nine, which were mostly too light."}, "notes": ["The distance to the next band is the least at one k-point, among the states within 0.1 eV of the edge.", "Spin–orbit coupling on its heavy atoms can change the masses markedly.", "Spin–orbit coupling splits a degenerate valence top, and in our tests on nine cubic crystals made the holes' density-of-states mass 1.8 times lighter.", "The remaining notes are on the crystal's structure and ground state.", "A real form can lie above another if it is made at high pressure or temperature. DFT can also misrank two forms, as r²SCAN puts rutile above anatase, and hcp Co above bcc.", "r²SCAN+rVV10 puts Cu's and Ag's filled d levels too high, so such a compound's gap is typically 1 to 2 eV too narrow, and can close.", "With spin–orbit coupling a gap in r²SCAN+rVV10 is usually too narrow, so it needn't be nearer the real one than the gap without."], "structure": {"cell": {"a": 6.518}, "sites": [["Ag", "4a", 0, 0, 0], ["I", "4c", 0.25, 0.25, 0.25]], "relaxed_in": "r²SCAN+rVV10", "starting_structure": "a measured one from the Crystallography Open Database"}, "values": {"electron_mass_mₑ": 0.21, "electron_density_of_states_mass_mₑ": 0.2, "effective_density_of_conduction_states_at_300_K_per_cm3": 2.3e+18, "conduction_bottom_at": "Γ", "distance_to_the_next_conduction_band_eV": 4.35, "hole_mass_mₑ": 0.81, "hole_density_of_states_mass_mₑ": 2.1, "effective_density_of_valence_states_at_300_K_per_cm3": 7.8e+19, "valence_top_at": "Γ", "distance_to_the_next_valence_band_eV": 0.0}, "measured": ["Measured on AgI (phase not stated): electron mass 0.53 m_e (weighted average over directions)."], "ground_state": {"method": "r²SCAN+rVV10", "program": "dft", "energy_above_hull_meV_per_atom": 22, "magnetic_order": "none"}, "notes_on_the_results": {"notes": ["Three bands meet at the valence top.", "The remaining notes are on the crystal's structure and ground state.", "The crystal lies 22 meV per atom above another structure of this formula, one from the Materials Project in space group P6_3mc."]}, "run_times": {"this_property": ["r²SCAN+rVV10 single point with band energies, 6 runs (2 atoms, 5×5×5 k-mesh): from 4 s (bands at 98 k-points) to 8 s (bands at 320 k-points) on 4 vCPUs (AMD EPYC), summing to 36 s.", "BoltzTraP2, band interpolation and Boltzmann transport (2 atoms, 4 bands, 277 irreducible k-points): 22 s on 4 vCPUs (AMD EPYC).", "Together these used 3.9 vCPU-minutes."]}}